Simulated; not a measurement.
{"formula": "Mg3BiN", "space_group": "Pm-3m", "property": "point defect", "of": {"defect": "N vacancy"}, "method": {"name": "HSE06 supercell at one k-point, with the atoms held where r²SCAN left them after a search in PBEsol, and corrected for its size", "program": "VASP 6.6.1, with our DFT code for the band gap and the permittivities, and pydefect 0.10.1 for the correction", "known_error": "Seven anion vacancies' levels were 0.5 eV from measured ones on average."}, "notes": ["Charges from +3 to +1 were calculated, in a supercell of 50 atoms whose images lie 9.8 Å apart. There, at one mean-value k-point, away from Γ, VASP relaxed five defect structures with PBEsol, and then, with r²SCAN, the best at each charge that the defect held. A relaxation stops, often at its first step in the second functional, once it is predicted to gain under 4 meV more in the first or 8 meV in the second, and that gain is counted. One that runs out of steps may have up to 50 meV left. The size correction (after Kumagai and Oba) uses a static permittivity of 27.", "A shallow level's depth isn't the hybrid's own, since the model takes its mass and permittivity from the study in r²SCAN.", "The remaining notes are on the crystal's structure and ground state.", "Without spin–orbit coupling, the gap in r²SCAN of a compound of Pb, Bi or Po can be far wider than the real one, as it is in PbTe and Bi₂Te₃.", "With spin–orbit coupling a gap in r²SCAN is usually too narrow, so it needn't be nearer the real one than the gap without."], "caution": "Some of these results are doubtful; see the notes after them.", "structure": {"cell": {"a": 4.396}, "sites": [["Mg", "3c", 0, 0.5, 0.5], ["Bi", "1a", 0, 0, 0], ["N", "1b", 0.5, 0.5, 0.5]], "relaxed_in": "r²SCAN", "starting_structure": "a calculated one from the Open Quantum Materials Database"}, "values": {"host_band_gap_eV": 1.26, "stable_charges": [2, 1, 0], "further_charges_may_be_stable": true, "transition_levels": [{"charges": "+2/+1", "above_valence_band_eV": 0.04, "below_conduction_band_eV": 1.23}, {"charges": "+1/0", "above_valence_band_eV": 1.26, "below_conduction_band_eV": 0.0, "kind": "shallow donor"}]}, "ground_state": {"method": "r²SCAN", "program": "our DFT code", "energy_above_hull_meV_per_atom": 0, "magnetic_order": "none"}, "notes_on_the_results": {"notes": ["VASP then ran HSE06 on two of the defect's structures and on the perfect cell, with the atoms held. Those are the states that were stable in r²SCAN or might become so, and the hybrid hasn't tested any other charge. The valence-band top is the perfect cell's highest level, moved by r²SCAN's step from its k-point to the true top, and the gap of 1.3 eV is HSE06's by our DFT code. These values leave out spin–orbit coupling, which narrows the ground state's gap by 0.41 eV.", "As the Fermi level rises through the gap, the defect's charge goes from +2 to +1, then 0. (+2/+1) lies 0.04 eV above the valence-band top and 1.23 eV below the conduction-band bottom. (+1/0) is shallow: no supercell had that charge, and a hydrogen-like model with a calculated band mass of 0.23 free-electron masses binds it by under 0.01 eV. No negative state was found to be stable in the gap.", "Counting from the valence-band top, the study from r²SCAN's energies, in the same gap, has (+2/+1) at 0.12 eV; (+1/0) shallow, under 0.01 eV from the conduction-band bottom by a hydrogen-like model.", "At a charge of +2, with one unpaired electron and 56% of the atoms' spin on four Bi and two N, its 6 nearest Mg (at first 2.20 Å away) move about 0.2 Å outwards. At a charge of +1, its 6 nearest Mg (at first 2.20 Å away) move about 0.1 Å outwards.", "No run was made at a charge of 0, so a deeper state there isn't ruled out. No run was made at a negative charge, since the search stops where PBEsol shows no level of the defect's own for more electrons, so such a state isn't ruled out. That near the valence-band top, and at so high a charge, (+2/+1) may not lie in the gap at all, given the error of the correction for the cell's size."]}, "run_times": {"this_property": ["Our DFT code, r²SCAN single point (5 atoms, 108 k-points): 5 s on 4 vCPUs (AMD EPYC).", "Our DFT code, HSE06 single point with band energies (5 atoms, 256 k-points, bands at 3 k-points): 24 s on 16 vCPUs (Intel Xeon).", "Our DFT code, r²SCAN single point with band energies (5 atoms, 256 k-points, bands at 4 k-points): 8 s on 4 vCPUs (Intel Xeon).", "Our DFT code, r²SCAN DFPT Γ-point phonons, permittivity and Born charges with their ground state (5 atoms, 256 k-points, 2,048-point k-mesh for the density and further k-points of its own for the field's response): 2.0 min on 4 vCPUs (Intel Xeon).", "pydefect, finite-size charge corrections, 10 runs: 2 to 3 s each on 4 vCPUs, summing to 22 s.", "Its runs, timed or not, include those on the perfect crystal, and the semilocal search for the defect's structures."]}}